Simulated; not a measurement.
{"formula": "Dy4Te3S4", "space_group": "C2/m", "property": "lattice thermal conductivity", "of": {"temperature_K": 300}, "method": {"name": "the phonons' Boltzmann equation by relaxation times, with three-phonon and isotope scattering, and wave-like tunnelling between branches, on forces from r²SCAN+rVV10", "program": "Our DFT code and phono3py 4.13, with our own scripts for the force constants", "known_error": "In our tests near 300 K, some in PBEsol, crystals that were too anharmonic for this method or had imaginary modes came out at 0.3 to 4 times the measured value."}, "notes": ["The crystal is taken as perfectly ordered, and any mixing of its elements on one kind of site, as in a solid solution, would usually lower the conductivity, and greatly if their masses differ widely.", "Wavevectors q are in the reciprocal axes of the conventional cell.", "Our tests of these vibrations against measurement had no crystal with a partly filled 4f shell in the core.", "The values leave out spin–orbit coupling.", "The remaining notes are on the crystal's structure and ground state.", "Dy is calculated as trivalent, with its 4f electrons held in the core, so their moment and levels are left out. Its PAW file is pslibrary's, regenerated with an added f projector that was set by agreement with VASP.", "The gap in r²SCAN+rVV10 is typically 20 to 30% too narrow, by our tests.", "The ground state's values with spin–orbit coupling are our DFT code's without it, plus the changes that VASP finds in r²SCAN, since our DFT code can't add it with our PAW files that hold 4f electrons in the core."], "caution": "Some of these results are doubtful; see the notes after them.", "values": {"conductivity_W_per_m_K": null}, "structure": {"cell": {"a": 6.693, "b": 13.771, "c": 6.68, "beta": 103.2}, "sites": [["Dy", "8j", 0.2394, 0.3394, 0.744], ["Te", "2a", 0, 0, 0], ["Te", "4i", 0.3673, 0, 0.6348], ["S", "4g", 0, 0.2824, 0], ["S", "4h", 0, 0.2113, 0.5]], "relaxed_in": "r²SCAN+rVV10", "starting_structure": "a calculated one from the Materials Project"}, "ground_state": {"method": "r²SCAN+rVV10", "program": "our DFT code", "energy_above_hull_meV_per_atom": 0, "magnetic_order_without_4f_moments": "none"}, "notes_on_the_results": {"notes": ["The conductivity isn't settled, since the fitted force constants give imaginary phonons, among them one of 14i cm⁻¹ at q = (1/3, 1/3, 1/3) (in the Brillouin zone of C2/m), with 99% of its kinetic energy on Te (95% on Te1), so the crystal may be unstable at 0 K in this method, though the error from the fit or the k-points can be as large in a soft mode.", "With the imaginary modes simply left out, phono3py gives 1.1 W/(m K) at 300 K, as a mean over directions, with principal values from 0.76 to 1.4. That is by relaxation times and tunnelling, and without four-phonon scattering. It may be far off, and counts as no value. In our test in DFT, five real crystals with modes of up to 110i cm⁻¹ came out at 0.3 to 1.9 times their measured conductivities.", "The 4f levels that are held in the core, which scatter phonons in a real crystal, are left out. An element's sites are numbered in the order in which the structure lists them.", "Its harmonic spectrum, by frozen waves, leaves it unsettled whether any mode is imaginary. The lowest came out at 6i cm⁻¹ at q = (1/2, 1/2, 1/2)."]}, "run_times": {"this_property": ["Drawing of randomly displaced supercells: 1 s on 4 vCPUs (AMD EPYC).", "Our DFT code, r²SCAN+rVV10 single point, 132 runs: from 7 s (33 atoms, 9 k-points) to 33 s (55 atoms, 12 k-points) on 16 vCPUs (AMD EPYC), summing to 35 min.", "Our DFT code, r²SCAN DFPT permittivity and Born charges with their ground state (11 atoms, 60 k-points, 96-point k-mesh for the field's response in a reduced basis, 1,280-point k-mesh for the sum of the electric susceptibility): 3.3 min on 16 vCPUs (AMD EPYC).", "phono3py, harmonic phonons, after a fit of force constants to given forces (11 atoms, 810 q-points): 59 s on 16 vCPUs (Intel Xeon).", "phono3py, phonon Boltzmann transport by relaxation times with three-phonon scattering, after a fit of force constants to given forces (11 atoms, 810 q-points): 3.0 min on 16 vCPUs (AMD EPYC).", "Together these used 11 vCPU-hours."]}}